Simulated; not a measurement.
{"formula": "C13H19NO2", "space_group": "Cc", "property": "band gap", "method": {"name": "HSE06, without phonons or spin–orbit coupling, but for the values that name the coupling", "program": "dft", "known_error": "In our tests on crystals of molecules or rare-gas atoms, HSE06's gap was 2 to 4.6 eV narrower than our G₀W₀'s and 3.8 narrower than one measured band gap, though 0.3 above one edge of absorption."}, "notes": ["Coordinates of k are in the reciprocal axes of the conventional cell."], "values": {"band_gap_eV": 4.86, "gap_type": "direct", "valence_top_at": "zone-boundary point k = (0.5, 0.5, 0)", "conduction_bottom_at": "zone-boundary point k = (0.5, 0.5, 0)", "least_direct_gap_eV": 4.86, "band_gap_with_spin_orbit_eV": 4.86}, "structure": {"cell": {"a": 5.898, "b": 16.799, "c": 11.359, "beta": 96.52}, "sites": [["C", "4a", 0, 0.0337, 0], ["C", "4a", 0.0189, 0.4059, 0.7916], ["C", "4a", 0.0258, 0.1004, 0.8135], ["C", "4a", 0.015, 0.3421, 0.8865], ["C", "4a", 0.1182, 0.0493, 0.9035], ["C", "4a", 0.1579, 0.4491, 0.6127], ["C", "4a", 0.1962, 0.3815, 0.4185], ["C", "4a", 0.257, 0.3227, 0.9405], ["C", "4a", 0.2653, 0.2596, 0.0366], ["C", "4a", 0.2873, 0.4319, 0.5093], ["C", "4a", 0.312, 0.3653, 0.3217], ["C", "4a", 0.3905, 0.3632, 0.7473], ["C", "4a", 0.3966, 0.2988, 0.8411], ["H", "4a", -0.0204, 0.4627, 0.5823], ["H", "4a", 0.0362, 0.295, 0.632], ["H", "4a", 0.0734, -0.0063, 0.0693], ["H", "4a", 0.0298, 0.3549, 0.4226], ["H", "4a", 0.0731, 0.2125, 0.3769], ["H", "4a", 0.0898, 0.4614, 0.8326], ["H", "4a", 0.0791, 0.1601, 0.6738], ["H", "4a", 0.1356, 0.2729, 0.0963], ["H", "4a", 0.2311, 0.5018, 0.6605], ["H", "4a", 0.224, 0.2007, -0.002], ["H", "4a", 0.2831, 0.0226, 0.8962], ["H", "4a", 0.236, 0.3269, 0.2514], ["H", "4a", 0.332, 0.3772, 0.9824], ["H", "4a", 0.328, 0.2432, 0.8009], ["H", "4a", 0.3465, 0.0808, 0.2502], ["H", "4a", 0.4112, 0.1369, 0.4544], ["H", "4a", 0.4714, 0.4178, 0.7864], ["H", "4a", 0.4341, 0.212, 0.3477], ["H", "4a", 0.4855, 0.3449, 0.6747], ["O", "4a", -0.012, 0.2408, 0.6003], ["O", "4a", 0.1458, 0.114, 0.7211], ["N", "4a", 0.1555, 0.3819, 0.6968]], "relaxed_in": "r²SCAN+rVV10", "starting_structure": "a measured one from the Crystallography Open Database"}, "ground_state": {"method": "r²SCAN+rVV10", "program": "dft", "energy_above_hull_meV_per_atom": 130, "band_gap_eV": 4.03, "magnetic_order": "none"}, "notes_on_the_results": {"notes": ["Spin–orbit coupling doesn't change the gap in r²SCAN on this structure, and so is taken not to change HSE06's."]}, "run_times": {"this_property": ["HSE06 single point with band energies (70 atoms, 12 k-points, bands at 3 k-points): 33 s on 16 vCPUs (AMD EPYC).", "r²SCAN single point, 2 runs (70 atoms): 14 s (16 k-points) and 35 s (81 k-points) on 16 vCPUs (Intel Xeon).", "r²SCAN single point with band energies, 3 runs (70 atoms, 16 k-points): from 26 s (bands at 20 k-points) to 67 s (bands at 60 k-points) on 16 vCPUs (Intel Xeon), summing to 2.1 min.", "r²SCAN+SOC single point with band energies (70 atoms, 16 k-points, with a search for the band edges over many further k-points): 94 s on 16 vCPUs (AMD EPYC).", "Together these used 81 vCPU-minutes.", "Of these, the runs added for a study of the band edges with spin–orbit coupling (methods run: r²SCAN, r²SCAN+SOC) used 72 vCPU-minutes.", "A calculation may also rest on runs that weren't added for it."]}}